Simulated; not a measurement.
{"formula": "BaTi(PO4)2", "space_group": "C2/m", "property": "Seebeck coefficient against doping and temperature", "of": {"carriers": "holes"}, "method": {"name": "Boltzmann equation at a constant relaxation time, on r²SCAN's bands with spin–orbit coupling", "program": "The DFT code and BoltzTraP2 26.3.1", "known_error": "In our only tests with gaps over 1 eV in r²SCAN, on three oxides and TiCoSb, whose gaps reach 2.2 eV, it fell short of all 14 measured coefficients, typically by a third."}, "notes": ["BoltzTraP2 interpolated the bands from 238 k-points that symmetry leaves distinct, and misses further points near the edges by about 1 meV.", "Each mass is that of one parabolic band with as many holes and the same conductivity or Seebeck coefficient.", "The values without an axis are for grains of all orientations side by side. In so low a symmetry the axes are the conductivity's principal ones, which are found anew at each doping and temperature.", "While one sign of carrier conducts, the coefficient depends on how the relaxation time changes with energy, and not on its length. The second set of values has scattering in proportion to the density of states, which in doped crystals missed measurements by more, nearly always falling short, and sometimes had the wrong sign.", "Doping only moves the Fermi level in the static crystal's bands, which is crude at 10²¹ per cm³. Phonon drag and polarons are left out, and whether the crystal can be so doped or so heated isn't calculated.", "The remaining notes are on the crystal's structure and ground state.", "In a wide-gap oxide of Ti, V, Nb, Ta, Mo or W, the gap in r²SCAN is typically 0 to 15% below the measured edge of absorption, by our tests."], "caution": "Some of these results are doubtful; see the notes after them.", "structure": {"cell": {"a": 8.294, "b": 5.205, "c": 7.739, "beta": 94.32}, "sites": [["Ba", "2a", 0, 0, 0], ["Ti", "2c", 0, 0, 0.5], ["P", "4i", 0.3655, 0, 0.7081], ["O", "4i", 0.2233, 0, 0.5696], ["O", "4i", 0.3158, 0, 0.8922], ["O", "8j", 0.03, 0.2591, 0.3204]], "relaxed_in": "r²SCAN", "starting_structure": "a calculated one from the Materials Project"}, "values": {"net_doping_per_cm3": [1e+18, 1e+19, 1e+20, 1e+21], "seebeck_coefficient_microvolt_per_K": {"300 K": [688, 490, 294, 116], "600 K": [764, 565, 367, 174], "900 K": [803, 605, 407, 211]}, "seebeck_coefficient_with_scattering_by_density_of_states_microvolt_per_K": {"300 K": [631, 433, 242, 94], "600 K": [723, 525, 328, 141], "900 K": [764, 566, 368, 172]}, "seebeck_coefficient_by_axis_microvolt_per_K": {"best conducting": {"300 K": [686, 488, 293, 115], "600 K": [758, 560, 362, 167], "900 K": [793, 595, 397, 199]}, "second": {"300 K": [690, 492, 296, 116], "600 K": [763, 565, 367, 173], "900 K": [802, 604, 405, 209]}, "third": {"300 K": [688, 490, 296, 142], "600 K": [834, 636, 440, 259], "900 K": [894, 696, 498, 303]}}, "conductivity_over_relaxation_time_1e18_per_ohm_m_s": {"300 K": [0.011, 0.11, 1.1, 9.9], "600 K": [0.0094, 0.094, 0.93, 8.7], "900 K": [0.0077, 0.077, 0.77, 7.2]}, "conductivity_over_relaxation_time_by_axis_1e18_per_ohm_m_s": {"best conducting": {"300 K": [0.021, 0.21, 2.1, 19], "600 K": [0.018, 0.18, 1.7, 16], "900 K": [0.014, 0.14, 1.4, 13]}, "second": {"300 K": [0.011, 0.11, 1.0, 9.8], "600 K": [0.0092, 0.092, 0.91, 8.5], "900 K": [0.0076, 0.075, 0.75, 7.0]}, "third": {"300 K": [0.0012, 0.012, 0.12, 1.1], "600 K": [0.0014, 0.014, 0.14, 1.5], "900 K": [0.0017, 0.017, 0.17, 1.8]}}, "fermi_level_below_the_valence_band_top_eV": {"300 K": [-0.14, -0.08, -0.02, 0.07], "600 K": [-0.34, -0.22, -0.1, 0.04], "900 K": [-0.56, -0.39, -0.21, -0.01]}, "conductivity_mass_in_electron_masses": {"300 K": [2.6, 2.6, 2.6, 2.8], "600 K": [3.0, 3.0, 3.0, 3.2], "900 K": [3.6, 3.6, 3.7, 3.9]}, "seebeck_mass_in_electron_masses": {"300 K": [4.5, 4.5, 4.5, 4.3], "600 K": [4.0, 4.0, 4.0, 3.8], "900 K": [3.7, 3.7, 3.7, 3.5]}, "highest_power_factor_over_relaxation_time_1e10_W_per_m_K2_s": {"300 K": 14, "600 K": 26, "900 K": 32}, "doping_at_that_power_factor_per_cm3": {"300 K": 6e+20, "600 K": 1e+21, "900 K": 1e+21}, "seebeck_coefficient_at_that_power_factor_microvolt_per_K": {"300 K": 158, "600 K": 174, "900 K": 211}, "gap_of_these_bands_eV": 3.14}, "ground_state": {"method": "r²SCAN", "program": "dft", "energy_above_hull_meV_per_atom": 0, "magnetic_order": "none"}, "notes_on_the_results": {"notes": ["The bands have a gap of 3.14 eV, against a gap of 3.14 eV without spin–orbit coupling.", "Within 0.3 eV of their top, the valence bands have maxima at the zone-boundary point k = (0, 0, 0.5) (one valley), at Γ (one valley, 0.14 eV lower) and at the zone-boundary point k = (1, 0, 0) (one valley, 0.22 eV lower). Here k is in the reciprocal axes of the conventional cell. Valleys with a barrier of under 15 meV between them count as one.", "The highest power factor is sought among the dopings of 10¹⁷ to 10²¹ per cm³ that give the coefficient the carriers' own sign, and leave the Fermi level within 0.5 eV of the gap. At 600 and 900 K it is still rising at one of those limits."]}, "run_times": {"this_property": ["r²SCAN+SOC single point with band energies, 2 runs (12 atoms, 63 k-points): 16 s (bands at 72 k-points) and 28 s (bands at 198 k-points) on 16 vCPUs (AMD EPYC).", "BoltzTraP2, band interpolation and Boltzmann transport (12 atoms, 9 bands, 238 irreducible k-points): 4 s on 4 vCPUs (Intel Xeon).", "BoltzTraP2, band interpolation and search for valleys (12 atoms, 9 bands, 238 irreducible k-points): 2 s on 4 vCPUs (AMD EPYC).", "Together these used 12 vCPU-minutes."]}}